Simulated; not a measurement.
{"defect": "a vacancy of Si", "place": "5.5 Å into the 4H-SiC from interface 1, 4H-SiC(1-100) under SiO₂", "stack": "SiO₂ on 4H-SiC(1-100)", "series": ["the Si vacancy in a stack of SiO₂ on 4H-SiC(1-100), by its depth at interface 1, 4H-SiC(1-100) under SiO₂"], "model": "The clean cell has 265 atoms and is 12.3 × 10.1 Å in the plane. It repeats 13 Å of 4H-SiC and 12 Å of amorphous SiO₂, with no vacuum. In the plane the 4H-SiC has r²SCAN's lattice constant (a = 3.078 Å). The film is one small, fully bonded network of about 2.2 g/cm³, which stands in for the glass. Interface 1 has seven Si–O, four C–Si and three C–O bonds to the film. Interface 2 has seven Si–O, five C–Si and two C–O bonds to the film. The cell is one of 48 networks that were annealed by switching bonds under a model of springs, with four H atoms on chosen sorts of site. The learned potential PET-MAD relaxed the lowest, and r²SCAN chose among eight for a low energy, a clean gap, a small field in the channel and a usual density. The cell was aged until 47 anneals and pushes with PET-MAD proposed nothing that r²SCAN put 0.01 eV lower. r²SCAN then relaxed its atoms and its period. A real interface has many local structures, and this is only one.", "method": "Plane-wave PAW DFT in our DFT code, with waves that fade out about a cutoff of 510 eV and end at 561, the one k-point (¼, ¼, ¼) and 0.01 eV of Gaussian smearing. The meta-GGA r²SCAN and the screened hybrid HSE06 each relaxed all the atoms, at a fixed lattice. The learned potential PET-MAD, which knows no charge, relaxed 78 starts near this site and proposed 22 forms. Rough neutral single points, and then the relaxed states' orbitals, suggested which charges could be stable with the Fermi level between about -0.2 and 3.4 eV on HSE06's scale below. No charge past ±4 was tried, nor past ±2 in a cell that differs from the clean one only by an O atom or an added H. r²SCAN relaxed the likeliest forms, and some that were built by rule, with the charge +4, +2, +1, 0, −1, −2, −3 or −4. In each charge that it held, it also relaxed any new form among the lowest two that another learned potential found from those forms and 32 or more distortions. That search had two rounds, whose starts and forms are counted together, repeats included. The second had more and other distortions, and handed up to twice as many forms to r²SCAN. HSE06 relaxed the lowest of them and further starts, with the charge +2, +1, 0, −1, −2, −3 or −4. Each charge's lowest state was then solved again, in every functional, with a free spin and a search for lower electronic states. A charge counts only if it stays at the defect. Its periodic images are removed by this study's own solution of Komsa and Pasquarello's model, with a Gaussian charge and a fitted dipole between layers of calculated permittivity, lined up at the far atoms. As a check, HSE06 relaxed each state again in a cell of twice the area, without that search. A layer's band edges are calculated apart, in the same functional on a k-mesh, and lined up by the potential at its inner atoms. They are the bulk material's, and lack a thin layer's confinement, though a monolayer's are those of the lone sheet. A crystal's have r²SCAN's shift from spin–orbit coupling, which nothing else has, and a glass's lie in the tails of its bands. No energy has vibrations or temperature.", "known_errors": "Against 10 measured levels of dangling bonds at Si and SiC under SiO₂, HSE06 was 0.58 eV off on average (28% of the gap). That failed our check, as it did no better between like cases than predicting no change. On Si its +1/0 levels were on average 0.31 eV too low (28%), and its 0/−1 levels 0.13 eV too high (12%). On SiC those of a C adatom over a second-layer C, which may not be the measured centre, were 2.01 eV too high (62%). On the hollow site, which was tried afterwards, its +1/0 level was 0.43 eV too low (13%), and its 0/−1 level 0.92 eV too high (28%). Against 46 measured levels of main-group defects in bulk crystals, placed in the middle of such stacks' channels, HSE06 gave a value for 43, and was 0.13 eV off on average (7% of the gap). That missed our marks, but beat predicting no change between like cases. Against 24 measured levels of transition metals placed likewise, HSE06 was 0.18 eV off on average (13% of the gap). That passed our check. Against 9 measured levels in insulators, which are less surely assigned, HSE06 gave a value for 7, and was 0.54 eV off on average (8% of the insulator's calculated gap), mostly too low. That missed our marks, but beat predicting no change between like cases. Against 36 measured valence offsets at insulators, HSE06 was 0.73 eV off on average (36% of their size), mostly too low. That missed our marks, but beat predicting no change between like cases. HSE06's isotropic hyperfine couplings were a median of 22% from 9 measured ones. That missed our marks, but beat predicting no change between like cases. A 4×4 k-mesh moved r²SCAN's formation energies of seven defects by up to 0.03 eV (about 1%) in a stack on Si that is 12 Å wide, and a Si vacancy's by 0.18 eV (about 5%) in one of 11 Å. The search for forms had one round unless the method says two, and it can miss a lower one, above all in a glass. After one round, a harder search put some charge over 0.1 eV lower in r²SCAN in 18 of 70 random defects, by 0.55 eV on average (19% of those formation energies) and up to 1.3. After two, a third round did so in 8 of 50 others, by 0.47 eV on average (23% of those formation energies) and up to 1.0. A state with fewer than two unpaired electrons had our DFT code's light search for lower electronic states, and its standard one lowered none of 180 such states. In 139 defects, VASP's r²SCAN levels on the same structures differed by 0.02 eV on average (0.8% of the first layer's HSE06 gap).", "notes": ["In HSE06's charge +2, +1 and 0 a neighbouring C has moved into the vacant site and left its own, which makes another defect. So a level between such a charge and another joins two different defects.", "At a level outside the gap of 4H-SiC, one of the two charges would in time give its carrier to those bands. It stays at the defect here, since this thin cell's gap is wider or its own atoms hold it."], "conventions": "Edges, levels and orbitals count from each functional's own valence edge of 4H-SiC, where that layer comes nearest to the defect. A formation energy has the Fermi level there, and exchanges atoms with Si. A solid element has its r²SCAN structure, a dense k-mesh, and no spin unless it's Cr, Mn, Fe, Co or Ni. Atoms keep their numbers in the clean stack. The near atoms' places count from the defect's centre, with z across the layers. Each is at its periodic image nearest that, so a bond may cross the cell's edge. An IAO charge is an atom's charge in our DFT code's intrinsic atomic orbitals. A distortion includes any shift of whole layers against each other, which so small a cell can exaggerate.", "the_site_in_the_clean_stack_in_HSE06": {"atoms": [{"atom": "Si92", "bonds_angstrom": ["C 1.878", "C 1.879", "C 1.887", "C 1.893"], "bond_angles_degrees": [108.5, 109.1, 109.6, 109.6, 109.9, 110.2], "iao_charge": 1.06}], "distances_between_its_neighbours_angstrom": [3.05, 3.08, 3.08, 3.08, 3.08, 3.09]}, "band_edges_eV": {"HSE06": {"4H-SiC": {"valence": 0.0, "conduction": 3.13}, "amorphous SiO₂": {"valence": -2.16, "conduction": 5.32}}, "HISS": {"4H-SiC": {"valence": 0.0, "conduction": 3.67}, "amorphous SiO₂": {"valence": -2.49, "conduction": 6.05}}, "TASK": {"4H-SiC": {"valence": 0.0, "conduction": 2.96}, "amorphous SiO₂": {"valence": -1.97, "conduction": 6.53}}, "r²SCAN": {"4H-SiC": {"valence": 0.0, "conduction": 2.6}, "amorphous SiO₂": {"valence": -1.73, "conduction": 4.63}}, "G₀W₀ from HSE06, in the bulk crystal, on HSE06's scale, with no like correction to the defect's levels": {"known_error": "G₀W₀'s edges aren't shown to be better than the hybrids'. It has no vertex terms or vibrations, its gap of Si is 1.41 eV, or 26% over the 1.12 measured at room temperature, and a start from r²SCAN made seven crystals' gaps 6 to 15% narrower.", "4H-SiC": {"valence": -0.68, "conduction": 3.01}}}, "lowest held charges as the Fermi level rises through the gap of 4H-SiC": {"HSE06": ["+2", "+1", "0", "−1", "−2", "−3"], "HISS": ["+2", "+1", "−1", "−2", "−3"], "TASK": ["+2", "+1", "−1", "−2", "−3"], "r²SCAN": ["+2", "+1", "−1", "−2", "−3"]}, "charge_transition_levels": [{"charges": "+2/+1", "eV": {"HSE06": 1.26, "HISS": 1.45, "TASK": 1.0, "r²SCAN": 0.88}, "against 4H-SiC": {"in the gap": ["HSE06", "HISS", "TASK", "r²SCAN"]}, "in_HSE06": {"both_charges_can_be_the_lowest": true, "mass_weighted_distortion_angstrom_root_u": 0.8, "from the edges of 4H-SiC, eV": {"over_valence": 1.26, "under_conduction": 1.87}, "from the edges of amorphous SiO₂, eV": {"over_valence": 3.42, "under_conduction": 4.05}, "at the fixed atoms of charge +2": {"vertical_level_eV": 1.62, "relaxation_energy_eV": 0.36}, "at the fixed atoms of charge +1": {"vertical_level_eV": 0.89, "relaxation_energy_eV": 0.37}, "eV in a cell of twice the area": 1.26}}, {"charges": "+1/0", "eV": {"HSE06": 2.06, "HISS": 2.37, "TASK": 1.9, "r²SCAN": 1.67}, "against 4H-SiC": {"in the gap": ["HSE06", "HISS", "TASK", "r²SCAN"]}, "in_HSE06": {"both_charges_can_be_the_lowest": true, "mass_weighted_distortion_angstrom_root_u": 1.7, "from the edges of 4H-SiC, eV": {"over_valence": 2.06, "under_conduction": 1.07}, "from the edges of amorphous SiO₂, eV": {"over_valence": 4.22, "under_conduction": 3.25}, "at the fixed atoms of charge +1": {"vertical_level_eV": 2.59, "relaxation_energy_eV": 0.53}, "at the fixed atoms of charge 0": {"vertical_level_eV": 1.52, "relaxation_energy_eV": 0.54}, "eV in a cell of twice the area": 2.07}}, {"charges": "+1/−1", "eV": {"HSE06": 2.17, "HISS": 2.32, "TASK": 1.45, "r²SCAN": 1.51}, "against 4H-SiC": {"in the gap": ["HSE06", "HISS", "TASK", "r²SCAN"]}}, {"charges": "0/−1", "eV": {"HSE06": 2.27, "HISS": 2.27, "TASK": 1.0, "r²SCAN": 1.36}, "against 4H-SiC": {"in the gap": ["HSE06", "HISS", "TASK", "r²SCAN"]}, "in_HSE06": {"both_charges_can_be_the_lowest": true, "mass_weighted_distortion_angstrom_root_u": 9.6, "note": "The two charges differ in their bonds, so the distortion and any relaxation energy include that rebonding, which may have a barrier.", "from the edges of 4H-SiC, eV": {"over_valence": 2.27, "under_conduction": 0.86}, "from the edges of amorphous SiO₂, eV": {"over_valence": 4.43, "under_conduction": 3.05}, "at the fixed atoms of charge 0": {"vertical_level_eV": 3.13, "relaxation_energy_eV": 0.86}, "at the fixed atoms of charge −1": {"vertical_level_eV": 1.08, "relaxation_energy_eV": 1.19}, "eV in a cell of twice the area": 2.24}}, {"charges": "−1/−2", "eV": {"HSE06": 2.51, "HISS": 2.96, "TASK": 2.06, "r²SCAN": 2.11}, "against 4H-SiC": {"in the gap": ["HSE06", "HISS", "TASK", "r²SCAN"]}, "in_HSE06": {"both_charges_can_be_the_lowest": true, "mass_weighted_distortion_angstrom_root_u": 1.0, "from the edges of 4H-SiC, eV": {"over_valence": 2.51, "under_conduction": 0.63}, "from the edges of amorphous SiO₂, eV": {"over_valence": 4.67, "under_conduction": 2.81}, "at the fixed atoms of charge −1": {"vertical_level_eV": 2.88, "relaxation_energy_eV": 0.37}, "at the fixed atoms of charge −2": {"vertical_level_eV": 2.15, "relaxation_energy_eV": 0.36}, "eV in a cell of twice the area": 2.55}}, {"charges": "−2/−3", "eV": {"HSE06": 2.92, "HISS": 3.36, "TASK": 2.57, "r²SCAN": 2.55}, "against 4H-SiC": {"in the gap": ["HSE06", "HISS", "TASK", "r²SCAN"]}, "in_HSE06": {"both_charges_can_be_the_lowest": true, "mass_weighted_distortion_angstrom_root_u": 0.9, "from the edges of 4H-SiC, eV": {"over_valence": 2.92, "under_conduction": 0.21}, "from the edges of amorphous SiO₂, eV": {"over_valence": 5.08, "under_conduction": 2.4}, "at the fixed atoms of charge −2": {"vertical_level_eV": 3.27, "relaxation_energy_eV": 0.35}, "at the fixed atoms of charge −3": {"vertical_level_eV": 2.55, "relaxation_energy_eV": 0.37}, "eV in a cell of twice the area": 2.92}}, {"charges": "−3/−4", "eV": {"HSE06": 3.37, "HISS": 3.86, "TASK": 3.02, "r²SCAN": 2.99}, "against 4H-SiC": {"over the conduction edge": ["HSE06", "HISS", "TASK", "r²SCAN"]}, "in_HSE06": {"both_charges_can_be_the_lowest": true, "mass_weighted_distortion_angstrom_root_u": 1.0, "from the edges of 4H-SiC, eV": {"over_valence": 3.37, "under_conduction": -0.24}, "from the edges of amorphous SiO₂, eV": {"over_valence": 5.53, "under_conduction": 1.94}, "at the fixed atoms of charge −3": {"vertical_level_eV": 3.78, "relaxation_energy_eV": 0.41}, "at the fixed atoms of charge −4": {"vertical_level_eV": 3.0, "relaxation_energy_eV": 0.37}, "eV in a cell of twice the area": 3.38}}], "U = E(q+1) + E(q−1) − 2E(q), in eV, by q": {"+1": {"HSE06": 0.8, "HISS": 0.92, "TASK": 0.89, "r²SCAN": 0.79}, "0": {"HSE06": 0.21, "HISS": -0.1, "TASK": -0.9, "r²SCAN": -0.31}, "−1": {"HSE06": 0.24, "HISS": 0.69, "TASK": 1.06, "r²SCAN": 0.75}, "−2": {"HSE06": 0.41, "HISS": 0.4, "TASK": 0.51, "r²SCAN": 0.44}, "−3": {"HSE06": 0.45, "HISS": 0.5, "TASK": 0.45, "r²SCAN": 0.44}}, "charge_states": [{"charge": "+2", "formation_energy_eV": {"HSE06": 3.91, "HISS": 3.94, "r²SCAN": 4.66}, "in_HSE06": {"net_spin_moment_mu_B": 0, "atoms": [{"atom": "C88", "bonds_angstrom": {"C87": 1.504, "Si63": 1.944, "Si86": 1.97, "Si95": 1.986}, "bond_angles_degrees": [100.7, 102.9, 104.4, 104.4, 120.2, 121.8], "iao_charge": -0.72, "iao_charge_in_the_clean_stack": -1.06}, {"atom": "C119", "bonds_angstrom": {"C87": 1.501, "Si125": 1.943, "Si117": 1.965, "Si126": 2.004}, "bond_angles_degrees": [101.1, 103.3, 104.0, 104.2, 119.8, 122.0], "iao_charge": -0.72, "iao_charge_in_the_clean_stack": -1.06}, {"atom": "C87", "bonds_angstrom": {"C119": 1.501, "C88": 1.504, "C94": 1.54}, "bond_angles_degrees": [119.1, 119.3, 119.4], "iao_charge": 0.17, "iao_charge_in_the_clean_stack": -1.06}, {"atom": "C94", "bonds_angstrom": {"C87": 1.54, "Si82": 1.928, "Si113": 1.932, "Si81": 2.016}, "bond_angles_degrees": [102.1, 102.6, 105.4, 109.3, 109.4, 126.2], "iao_charge": -0.74, "iao_charge_in_the_clean_stack": -1.07}, {"atom": "Si60", "bonds_angstrom": {"C51": 1.844, "C52": 1.859, "C62": 1.874}, "bond_angles_degrees": [108.9, 112.1, 112.4], "iao_charge": 0.85, "iao_charge_in_the_clean_stack": 1.06}, {"atom": "Si85", "bonds_angstrom": {"C68": 1.836, "C102": 1.841, "C71": 1.844}, "bond_angles_degrees": [109.3, 113.5, 114.3], "iao_charge": 0.93, "iao_charge_in_the_clean_stack": 1.07}, {"atom": "Si91", "bonds_angstrom": {"C80": 1.85, "C112": 1.858, "C93": 1.878}, "bond_angles_degrees": [109.2, 111.5, 112.0], "iao_charge": 0.84, "iao_charge_in_the_clean_stack": 1.06}], "distances_across_the_defect_angstrom": {"C119–C87": 1.5, "C88–C87": 1.5, "C87–C94": 1.54, "C88–C119": 2.59, "C119–C94": 2.63, "C88–C94": 2.63}, "new_bonds_angstrom": {"C87–C88": 1.5, "C87–C94": 1.54, "C87–C119": 1.5}, "broken_bonds_angstrom": {"Si60–C87": 3.56, "Si85–C87": 3.61, "C87–Si91": 3.56}, "largest_move_of_a_host_atom_angstrom": {"within 5 Å": 2.39, "beyond": 0.13}, "localised_orbitals": [{"eV": 1.56, "spin": "both", "filling": 0.0, "share_on_the_near_atoms": 0.78, "largest_shares": {"C87": 0.34, "C88": 0.06, "C119": 0.06}}, {"eV": 2.11, "spin": "both", "filling": 0.0, "share_on_the_near_atoms": 0.53, "largest_shares": {"Si85": 0.26, "Si91": 0.11, "Si60": 0.1, "C71": 0.04}}, {"eV": 2.46, "spin": "both", "filling": 0.0, "share_on_the_near_atoms": 0.56, "largest_shares": {"Si60": 0.21, "Si91": 0.18, "Si85": 0.06, "C52": 0.05}}], "included_correction_for_periodic_images_eV": 0.32, "near_atoms_angstrom": {"C87": [0.42, 0.15, 0.23], "C119": [0.08, -0.52, 1.53], "C88": [1.38, -0.52, -0.71], "C94": [0.11, 1.65, 0.04], "Si125": [-1.49, 0.05, 2.53], "Si63": [1.48, 0.03, -2.57], "Si81": [-1.5, 2.42, -0.89], "Si117": [0.05, -2.47, 1.72], "Si86": [1.51, -2.49, -0.83], "Si113": [0.02, 2.5, 1.77], "Si82": [1.57, 2.49, -0.88], "Si95": [3.11, 0.04, 0.07], "Si126": [1.62, 0.06, 2.67], "Si91": [-3.13, -0.03, -0.07], "Si60": [-1.62, -0.02, -2.69], "Si85": [-1.58, -2.62, -0.93], "C52": [-0.04, -0.66, -3.45], "C112": [-3.02, -0.66, 1.67], "C102": [-1.51, -3.12, 0.85], "C93": [-3.06, 1.85, -0.06], "C71": [-0.02, -3.12, -1.76], "C62": [-1.56, 1.85, -2.65], "C51": [-3.12, -0.65, -3.56], "C68": [-3.09, -3.17, -1.81], "C80": [-4.65, -0.66, -0.92]}}, "change of HSE06's formation energy in a cell of twice the area, eV": 0.02, "higher_forms_without_the_electronic_search": {"HSE06": [{"eV_higher": 0.19, "net_spin_moment_mu_B": 0, "new_bonds_angstrom": {"Si60–C119": 1.99, "Si85–C119": 1.97, "C87–C88": 1.51, "C87–C94": 1.53, "C87–C119": 1.52, "Si91–C119": 1.97}, "broken_bonds_angstrom": {"Si60–C87": 2.72, "Si85–C87": 3.05, "C87–Si91": 3.05, "Si117–C119": 3.61, "C119–Si125": 3.52, "C119–Si126": 4.63}}], "r²SCAN": [{"eV_higher": 0.09, "net_spin_moment_mu_B": 0, "new_bonds_angstrom": {"C87–C94": 1.54, "C88–C94": 1.52, "C94–C119": 1.51}, "broken_bonds_angstrom": {"Si81–C94": 3.58, "Si82–C94": 3.53, "C94–Si113": 3.5}}, {"eV_higher": 0.13, "net_spin_moment_mu_B": 0, "new_bonds_angstrom": {"Si60–C119": 1.99, "Si85–C119": 1.96, "C87–C88": 1.52, "C87–C94": 1.54, "C87–C119": 1.52, "Si91–C119": 1.96}, "broken_bonds_angstrom": {"Si60–C87": 2.73, "Si85–C87": 3.05, "C87–Si91": 3.05, "Si117–C119": 3.62, "C119–Si125": 3.54, "C119–Si126": 4.64}}]}}, {"charge": "+1", "formation_energy_eV": {"HSE06": 5.17, "HISS": 5.39, "r²SCAN": 5.55}, "in_HSE06": {"net_spin_moment_mu_B": 1, "atoms": [{"atom": "C88", "bonds_angstrom": {"C87": 1.557, "Si63": 1.909, "Si95": 1.916, "Si86": 1.937}, "bond_angles_degrees": [102.1, 103.2, 106.1, 106.4, 117.9, 119.9], "iao_charge": -0.75, "iao_charge_in_the_clean_stack": -1.06}, {"atom": "C119", "bonds_angstrom": {"C87": 1.555, "Si125": 1.91, "Si126": 1.931, "Si117": 1.933}, "bond_angles_degrees": [102.5, 103.5, 105.8, 106.3, 117.5, 120.0], "iao_charge": -0.75, "iao_charge_in_the_clean_stack": -1.06}, {"atom": "C87", "bonds_angstrom": {"C119": 1.555, "C88": 1.557, "C94": 1.578}, "bond_angles_degrees": [117.9, 119.1, 119.2], "iao_charge": -0.05, "iao_charge_in_the_clean_stack": -1.06}, {"atom": "C94", "bonds_angstrom": {"C87": 1.578, "Si82": 1.902, "Si113": 1.906, "Si81": 1.965}, "bond_angles_degrees": [103.8, 104.4, 105.1, 108.6, 108.6, 124.8], "iao_charge": -0.76, "iao_charge_in_the_clean_stack": -1.07}, {"atom": "Si60", "bonds_angstrom": {"C51": 1.853, "C52": 1.867, "C62": 1.881}, "bond_angles_degrees": [108.2, 111.1, 111.5], "iao_charge": 0.84, "iao_charge_in_the_clean_stack": 1.06}, {"atom": "Si85", "bonds_angstrom": {"C68": 1.842, "C102": 1.844, "C71": 1.847}, "bond_angles_degrees": [108.8, 113.0, 113.9], "iao_charge": 0.93, "iao_charge_in_the_clean_stack": 1.07}, {"atom": "Si91", "bonds_angstrom": {"C80": 1.852, "C112": 1.862, "C93": 1.88}, "bond_angles_degrees": [109.0, 110.9, 111.5], "iao_charge": 0.84, "iao_charge_in_the_clean_stack": 1.06}], "distances_across_the_defect_angstrom": {"C119–C87": 1.56, "C88–C87": 1.56, "C87–C94": 1.58, "C88–C119": 2.67, "C88–C94": 2.7, "C119–C94": 2.7}, "new_bonds_angstrom": {"C87–C88": 1.56, "C87–C94": 1.58, "C87–C119": 1.56}, "broken_bonds_angstrom": {"Si60–C87": 3.52, "Si85–C87": 3.57, "C87–Si91": 3.53}, "largest_move_of_a_host_atom_angstrom": {"within 5 Å": 2.36, "beyond": 0.12}, "hirshfeld_spins": {"C87": 0.48}, "hyperfine_couplings_MHz": [{"atom": "C87", "isotope": "C-13", "isotropic": 124.0, "principal_values": [60.1, 60.1, 251.8]}, {"atom": "Si126", "isotope": "Si-29", "isotropic": -71.1, "principal_values": [-81.9, -66.3, -65.1]}, {"atom": "Si95", "isotope": "Si-29", "isotropic": -69.4, "principal_values": [-79.7, -64.9, -63.7]}, {"atom": "C94", "isotope": "C-13", "isotropic": -24.2, "principal_values": [-26.3, -24.3, -22.0]}], "localised_orbitals": [{"eV": 0.98, "spin": "up", "filling": 1.0, "share_on_the_near_atoms": 0.78, "largest_shares": {"C87": 0.36, "C88": 0.07, "C119": 0.07}}, {"eV": 2.44, "spin": "up", "filling": 0.0, "share_on_the_near_atoms": 0.52, "largest_shares": {"Si85": 0.26, "Si91": 0.11, "Si60": 0.1, "C71": 0.04}}, {"eV": 2.46, "spin": "down", "filling": 0.0, "share_on_the_near_atoms": 0.52, "largest_shares": {"Si85": 0.26, "Si91": 0.11, "Si60": 0.1, "C71": 0.04}}, {"eV": 2.77, "spin": "down", "filling": 0.0, "share_on_the_near_atoms": 0.59, "largest_shares": {"Si60": 0.16, "Si91": 0.14, "C87": 0.08, "Si85": 0.05}}], "included_correction_for_periodic_images_eV": 0.07, "near_atoms_angstrom": {"C87": [0.39, 0.15, 0.21], "C119": [0.09, -0.52, 1.58], "C88": [1.43, -0.53, -0.72], "C94": [0.09, 1.69, 0.03], "Si125": [-1.48, 0.03, 2.52], "Si63": [1.48, 0.01, -2.55], "Si81": [-1.49, 2.42, -0.88], "Si117": [0.04, -2.45, 1.72], "Si86": [1.51, -2.46, -0.84], "Si113": [0.03, 2.51, 1.75], "Si82": [1.56, 2.5, -0.86], "Si95": [3.09, 0.02, 0.05], "Si126": [1.59, 0.04, 2.66], "Si60": [-1.63, -0.04, -2.66], "Si91": [-3.12, -0.03, -0.08], "Si85": [-1.58, -2.6, -0.93], "C52": [-0.05, -0.66, -3.45], "C112": [-3.02, -0.66, 1.67], "C102": [-1.51, -3.12, 0.84], "C93": [-3.06, 1.85, -0.07], "C71": [-0.02, -3.12, -1.76], "C62": [-1.57, 1.84, -2.65], "C51": [-3.12, -0.66, -3.56], "C80": [-4.65, -0.66, -0.92], "C68": [-3.1, -3.17, -1.81]}}, "change of HSE06's formation energy in a cell of twice the area, eV": 0.01, "higher_forms_without_the_electronic_search": {"HSE06": [{"eV_higher": 0.23, "net_spin_moment_mu_B": 1, "new_bonds_angstrom": {"Si60–C119": 1.91, "Si85–C119": 1.93, "C87–C88": 1.57, "C87–C94": 1.57, "C87–C119": 1.57, "Si91–C119": 1.93}, "broken_bonds_angstrom": {"Si60–C87": 2.72, "Si85–C87": 3.04, "C87–Si91": 3.03, "Si117–C119": 3.65, "C119–Si125": 3.55, "C119–Si126": 4.67}}], "r²SCAN": [{"eV_higher": 0.05, "net_spin_moment_mu_B": 1, "new_bonds_angstrom": {"C87–C94": 1.59, "C88–C94": 1.57, "C94–C119": 1.57}, "broken_bonds_angstrom": {"Si81–C94": 3.55, "Si82–C94": 3.49, "C94–Si113": 3.47}}, {"eV_higher": 0.16, "net_spin_moment_mu_B": 1, "new_bonds_angstrom": {"Si60–C119": 1.92, "Si85–C119": 1.93, "C87–C88": 1.58, "C87–C94": 1.58, "C87–C119": 1.58, "Si91–C119": 1.93}, "broken_bonds_angstrom": {"Si60–C87": 2.73, "Si85–C87": 3.04, "C87–Si91": 3.03, "Si117–C119": 3.66, "C119–Si125": 3.57, "C119–Si126": 4.68}}, {"eV_higher": 0.19, "net_spin_moment_mu_B": 1, "new_bonds_angstrom": {"C87–C88": 1.58, "C88–C94": 1.58, "C88–C119": 1.58}, "broken_bonds_angstrom": {"Si63–C88": 3.46, "Si86–C88": 3.53, "C88–Si95": 3.52}}]}}, {"charge": "0", "formation_energy_eV": {"HSE06": 7.24, "HISS": 7.76, "r²SCAN": 7.22}, "in_HSE06": {"net_spin_moment_mu_B": 2, "atoms": [{"atom": "C88", "bonds_angstrom": {"C87": 1.555, "Si63": 1.905, "Si95": 1.914, "Si86": 1.944}, "bond_angles_degrees": [102.4, 103.1, 106.4, 106.8, 117.1, 120.1], "iao_charge": -0.75, "iao_charge_in_the_clean_stack": -1.06}, {"atom": "C119", "bonds_angstrom": {"C87": 1.554, "Si125": 1.906, "Si126": 1.925, "Si117": 1.938}, "bond_angles_degrees": [102.6, 103.6, 106.2, 106.9, 116.6, 119.9], "iao_charge": -0.75, "iao_charge_in_the_clean_stack": -1.06}, {"atom": "C87", "bonds_angstrom": {"C119": 1.554, "C88": 1.555, "C94": 1.578}, "bond_angles_degrees": [117.4, 119.3, 119.3], "iao_charge": -0.04, "iao_charge_in_the_clean_stack": -1.06}, {"atom": "C94", "bonds_angstrom": {"C87": 1.578, "Si82": 1.9, "Si113": 1.901, "Si81": 1.985}, "bond_angles_degrees": [103.6, 104.3, 104.8, 108.4, 108.6, 125.4], "iao_charge": -0.76, "iao_charge_in_the_clean_stack": -1.07}, {"atom": "Si85", "bonds_angstrom": {"C71": 1.865, "C102": 1.871, "C68": 1.876}, "bond_angles_degrees": [107.4, 111.6, 111.9], "iao_charge": 0.72, "iao_charge_in_the_clean_stack": 1.07}, {"atom": "Si60", "bonds_angstrom": {"C51": 1.882, "C62": 1.904, "C52": 1.932}, "bond_angles_degrees": [103.7, 105.7, 109.6], "iao_charge": 0.77, "iao_charge_in_the_clean_stack": 1.06}, {"atom": "Si91", "bonds_angstrom": {"C80": 1.879, "C93": 1.89, "C112": 1.924}, "bond_angles_degrees": [105.2, 105.4, 111.3], "iao_charge": 0.78, "iao_charge_in_the_clean_stack": 1.06}], "distances_across_the_defect_angstrom": {"C119–C87": 1.55, "C88–C87": 1.55, "C87–C94": 1.58, "C88–C119": 2.66, "C119–C94": 2.7, "C88–C94": 2.7}, "new_bonds_angstrom": {"C87–C88": 1.55, "C87–C94": 1.58, "C87–C119": 1.55}, "broken_bonds_angstrom": {"Si60–C87": 3.42, "Si85–C87": 3.54, "C87–Si91": 3.46}, "largest_move_of_a_host_atom_angstrom": {"within 5 Å": 2.35, "beyond": 0.13}, "hirshfeld_spins": {"C87": 0.48, "Si85": 0.34, "Si91": 0.12, "Si60": 0.12}, "hyperfine_couplings_MHz": [{"atom": "Si85", "isotope": "Si-29", "isotropic": -215.1, "principal_values": [-266.3, -189.7, -189.4]}, {"atom": "C87", "isotope": "C-13", "isotropic": 61.8, "principal_values": [29.8, 30.1, 125.5]}, {"atom": "Si91", "isotope": "Si-29", "isotropic": -51.8, "principal_values": [-62.5, -47.2, -45.7]}, {"atom": "Si60", "isotope": "Si-29", "isotropic": -21.7, "principal_values": [-29.2, -18.8, -17.0]}], "localised_orbitals": [{"eV": 1.3, "spin": "up", "filling": 1.0, "share_on_the_near_atoms": 0.78, "largest_shares": {"C87": 0.36, "C88": 0.07, "C119": 0.07, "C94": 0.06}}, {"eV": 1.68, "spin": "up", "filling": 1.0, "share_on_the_near_atoms": 0.55, "largest_shares": {"Si85": 0.29, "Si91": 0.11, "Si60": 0.1, "C68": 0.05}}, {"eV": 3.05, "spin": "down", "filling": 0.0, "share_on_the_near_atoms": 0.53, "largest_shares": {"Si85": 0.22, "Si91": 0.09, "Si60": 0.09, "C87": 0.04}}, {"eV": 3.24, "spin": "down", "filling": 0.0, "share_on_the_near_atoms": 0.66, "largest_shares": {"C87": 0.27, "Si85": 0.04}}], "included_correction_for_periodic_images_eV": 0.0, "near_atoms_angstrom": {"C87": [0.39, 0.14, 0.21], "C119": [0.1, -0.53, 1.58], "C94": [0.08, 1.68, 0.03], "C88": [1.43, -0.54, -0.72], "Si125": [-1.48, 0.03, 2.49], "Si63": [1.46, 0.01, -2.54], "Si117": [0.04, -2.46, 1.71], "Si81": [-1.51, 2.44, -0.89], "Si86": [1.5, -2.48, -0.84], "Si60": [-1.69, -0.02, -2.51], "Si91": [-3.04, 0.01, -0.2], "Si113": [0.04, 2.5, 1.74], "Si82": [1.56, 2.49, -0.86], "Si95": [3.09, 0.02, 0.05], "Si126": [1.6, 0.03, 2.65], "Si85": [-1.56, -2.58, -0.93], "C52": [-0.09, -0.65, -3.39], "C112": [-2.99, -0.64, 1.61], "C102": [-1.5, -3.15, 0.85], "C93": [-3.08, 1.89, -0.06], "C62": [-1.58, 1.87, -2.66], "C71": [0.0, -3.18, -1.76], "C51": [-3.13, -0.66, -3.54], "C80": [-4.64, -0.66, -0.93], "C68": [-3.1, -3.2, -1.81]}}, "change of HSE06's formation energy in a cell of twice the area, eV": 0.03, "higher_forms_without_the_electronic_search": {"HSE06": [{"eV_higher": 0.22, "net_spin_moment_mu_B": 2, "new_bonds_angstrom": {"Si60–C119": 1.91, "Si85–C119": 1.94, "C87–C88": 1.57, "C87–C94": 1.57, "C87–C119": 1.58, "Si91–C119": 1.93}, "broken_bonds_angstrom": {"Si60–C87": 2.72, "Si85–C87": 3.05, "C87–Si91": 3.03, "Si117–C119": 3.54, "C119–Si125": 3.45, "C119–Si126": 4.7}}], "r²SCAN": [{"eV_higher": 0.05, "net_spin_moment_mu_B": 2, "new_bonds_angstrom": {"C87–C94": 1.59, "C88–C94": 1.57, "C94–C119": 1.56}, "broken_bonds_angstrom": {"Si81–C94": 3.54, "Si82–C94": 3.4, "C94–Si113": 3.38}}, {"eV_higher": 0.15, "net_spin_moment_mu_B": 2, "new_bonds_angstrom": {"Si60–C119": 1.91, "Si85–C119": 1.94, "C87–C88": 1.58, "C87–C94": 1.58, "C87–C119": 1.59, "Si91–C119": 1.93}, "broken_bonds_angstrom": {"Si60–C87": 2.73, "Si85–C87": 3.06, "C87–Si91": 3.03, "Si117–C119": 3.56, "C119–Si125": 3.47, "C119–Si126": 4.71}}, {"eV_higher": 0.18, "net_spin_moment_mu_B": 2, "new_bonds_angstrom": {"C87–C88": 1.58, "C88–C94": 1.58, "C88–C119": 1.57}, "broken_bonds_angstrom": {"Si63–C88": 3.32, "Si86–C88": 3.49, "C88–Si95": 3.48}}, {"eV_higher": 0.46, "net_spin_moment_mu_B": 0, "new_bonds_angstrom": {"C87–C88": 1.55, "C87–C94": 1.63, "C87–C119": 1.55}, "broken_bonds_angstrom": {"Si60–C87": 3.43, "Si85–C87": 3.38, "C87–Si91": 3.42}}, {"eV_higher": 1.52, "net_spin_moment_mu_B": 0}]}}, {"charge": "−1", "formation_energy_eV": {"HSE06": 9.51, "HISS": 10.03, "r²SCAN": 8.57}, "in_HSE06": {"net_spin_moment_mu_B": 3, "atoms": [{"atom": "C88", "bonds_angstrom": {"Si63": 1.828, "Si95": 1.834, "Si86": 1.839}, "bond_angles_degrees": [112.9, 113.7, 114.3], "iao_charge": -0.92, "iao_charge_in_the_clean_stack": -1.06}, {"atom": "C119", "bonds_angstrom": {"Si125": 1.831, "Si117": 1.836, "Si126": 1.839}, "bond_angles_degrees": [113.4, 114.4, 114.5], "iao_charge": -0.91, "iao_charge_in_the_clean_stack": -1.06}, {"atom": "C87", "bonds_angstrom": {"Si60": 1.827, "Si91": 1.827, "Si85": 1.837}, "bond_angles_degrees": [113.4, 114.0, 114.3], "iao_charge": -0.92, "iao_charge_in_the_clean_stack": -1.06}, {"atom": "C94", "bonds_angstrom": {"Si82": 1.826, "Si113": 1.827, "Si81": 1.833}, "bond_angles_degrees": [112.7, 114.0, 114.9], "iao_charge": -0.92, "iao_charge_in_the_clean_stack": -1.07}], "distances_across_the_defect_angstrom": {"C88–C119": 3.27, "C88–C94": 3.31, "C87–C94": 3.32, "C88–C87": 3.33, "C119–C87": 3.34, "C119–C94": 3.34}, "largest_move_of_a_host_atom_angstrom": {"within 5 Å": 0.16, "beyond": 0.02}, "hirshfeld_spins": {"C119": 0.49, "C87": 0.49, "C94": 0.49, "C88": 0.48}, "hyperfine_couplings_MHz": [{"atom": "C94", "isotope": "C-13", "isotropic": 49.0, "principal_values": [31.4, 31.5, 84.1]}, {"atom": "C119", "isotope": "C-13", "isotropic": 47.9, "principal_values": [29.9, 30.1, 83.8]}, {"atom": "C88", "isotope": "C-13", "isotropic": 48.5, "principal_values": [30.9, 31.1, 83.6]}, {"atom": "C87", "isotope": "C-13", "isotropic": 46.9, "principal_values": [29.1, 29.2, 82.4]}], "localised_orbitals": [{"eV": 0.43, "spin": "up", "filling": 1.0, "share_on_the_near_atoms": 0.64, "largest_shares": {"C87": 0.23, "C119": 0.17, "C88": 0.09, "C94": 0.05}}, {"eV": 0.48, "spin": "up", "filling": 1.0, "share_on_the_near_atoms": 0.65, "largest_shares": {"C94": 0.29, "C119": 0.18}}, {"eV": 0.62, "spin": "up", "filling": 1.0, "share_on_the_near_atoms": 0.61, "largest_shares": {"C88": 0.27, "C87": 0.13, "C94": 0.07, "C119": 0.05}}, {"eV": 0.8, "spin": "down", "filling": 1.0, "share_on_the_near_atoms": 0.7, "largest_shares": {"C88": 0.14, "C94": 0.14, "C119": 0.14, "C87": 0.14}}, {"eV": 2.78, "spin": "down", "filling": 0.0, "share_on_the_near_atoms": 0.75, "largest_shares": {"C87": 0.26, "C88": 0.14, "C119": 0.11, "C94": 0.08}}, {"eV": 2.85, "spin": "down", "filling": 0.0, "share_on_the_near_atoms": 0.75, "largest_shares": {"C94": 0.31, "C119": 0.2, "C87": 0.07}}, {"eV": 2.95, "spin": "down", "filling": 0.0, "share_on_the_near_atoms": 0.76, "largest_shares": {"C88": 0.29, "C119": 0.14, "C87": 0.11, "C94": 0.05}}], "included_correction_for_periodic_images_eV": 0.09, "near_atoms_angstrom": {"C88": [1.65, -0.68, -0.92], "C119": [0.02, -0.69, 1.91], "C94": [-0.01, 2.03, -0.03], "C87": [-1.67, -0.69, -0.97], "Si125": [-1.54, 0.0, 2.59], "Si63": [1.51, 0.0, -2.61], "Si113": [-0.01, 2.5, 1.74], "Si82": [1.53, 2.5, -0.88], "Si95": [3.06, 0.0, 0.03], "Si86": [1.52, -2.52, -0.87], "Si60": [-1.54, 0.0, -2.66], "Si117": [0.01, -2.52, 1.76], "Si126": [1.55, 0.01, 2.66], "Si91": [-3.08, 0.0, -0.02], "Si81": [-1.55, 2.5, -0.92], "Si85": [-1.53, -2.52, -0.89], "C52": [0.0, -0.64, -3.52]}}, "change of HSE06's formation energy in a cell of twice the area, eV": 0.0, "higher_forms_without_the_electronic_search": {"HSE06": [{"eV_higher": 0.21, "net_spin_moment_mu_B": 1}], "r²SCAN": [{"eV_higher": 0.19, "net_spin_moment_mu_B": 1}, {"eV_higher": 0.89, "net_spin_moment_mu_B": 1, "new_bonds_angstrom": {"Si60–Si85": 2.57, "Si60–Si91": 2.57, "C87–C88": 1.57, "C87–C94": 1.58, "C87–C119": 1.56}, "broken_bonds_angstrom": {"Si60–C87": 3.27, "Si85–C87": 3.48, "C87–Si91": 3.48}}, {"eV_higher": 1.28, "net_spin_moment_mu_B": 3, "new_bonds_angstrom": {"C87–C88": 1.57, "C87–C94": 1.58, "C87–C119": 1.57}, "broken_bonds_angstrom": {"Si60–C87": 3.42, "Si85–C87": 3.42, "C87–Si91": 3.42}}, {"eV_higher": 1.46, "net_spin_moment_mu_B": 3, "new_bonds_angstrom": {"C87–C94": 1.59, "C88–C94": 1.57, "C94–C119": 1.57}, "broken_bonds_angstrom": {"Si81–C94": 3.42, "Si82–C94": 3.39, "C94–Si113": 3.37}}]}}, {"charge": "−2", "formation_energy_eV": {"HSE06": 12.01, "HISS": 12.99, "r²SCAN": 10.68}, "in_HSE06": {"net_spin_moment_mu_B": 2, "atoms": [{"atom": "C88", "bonds_angstrom": {"Si63": 1.827, "Si95": 1.831, "Si86": 1.837}, "bond_angles_degrees": [113.5, 115.1, 115.2], "iao_charge": -0.87, "iao_charge_in_the_clean_stack": -1.06}, {"atom": "C119", "bonds_angstrom": {"Si126": 1.79, "Si125": 1.801, "Si117": 1.804}, "bond_angles_degrees": [111.1, 113.8, 113.9], "iao_charge": -1.12, "iao_charge_in_the_clean_stack": -1.06}, {"atom": "C87", "bonds_angstrom": {"Si60": 1.776, "Si91": 1.789, "Si85": 1.801}, "bond_angles_degrees": [112.1, 112.7, 113.2], "iao_charge": -1.16, "iao_charge_in_the_clean_stack": -1.06}, {"atom": "C94", "bonds_angstrom": {"Si82": 1.822, "Si113": 1.827, "Si81": 1.833}, "bond_angles_degrees": [113.4, 115.2, 115.9], "iao_charge": -0.86, "iao_charge_in_the_clean_stack": -1.07}], "distances_across_the_defect_angstrom": {"C88–C119": 3.25, "C119–C87": 3.31, "C87–C94": 3.32, "C88–C87": 3.32, "C119–C94": 3.33, "C88–C94": 3.37}, "largest_move_of_a_host_atom_angstrom": {"within 5 Å": 0.18, "beyond": 0.05}, "hirshfeld_spins": {"C94": 0.54, "C88": 0.53, "C119": 0.14, "C87": 0.09}, "hyperfine_couplings_MHz": [{"atom": "C94", "isotope": "C-13", "isotropic": 68.3, "principal_values": [38.0, 38.8, 128.0]}, {"atom": "C88", "isotope": "C-13", "isotropic": 68.9, "principal_values": [39.3, 39.9, 127.6]}, {"atom": "C119", "isotope": "C-13", "isotropic": 29.2, "principal_values": [21.4, 21.9, 44.2]}, {"atom": "C87", "isotope": "C-13", "isotropic": 17.1, "principal_values": [12.0, 12.5, 26.8]}], "localised_orbitals": [{"eV": 0.98, "spin": "down", "filling": 1.0, "share_on_the_near_atoms": 0.68, "largest_shares": {"C87": 0.19, "C119": 0.19, "C88": 0.09, "C94": 0.08}}, {"eV": 1.5, "spin": "up", "filling": 1.0, "share_on_the_near_atoms": 0.73, "largest_shares": {"C119": 0.29, "C87": 0.15, "C88": 0.09, "C94": 0.07}}, {"eV": 1.86, "spin": "up", "filling": 1.0, "share_on_the_near_atoms": 0.74, "largest_shares": {"C87": 0.35, "C119": 0.23}}, {"eV": 2.27, "spin": "down", "filling": 1.0, "share_on_the_near_atoms": 0.75, "largest_shares": {"C87": 0.3, "C119": 0.28}}, {"eV": 3.17, "spin": "down", "filling": 0.0, "share_on_the_near_atoms": 0.75, "largest_shares": {"C94": 0.21, "C88": 0.19, "C119": 0.12, "C87": 0.07}}, {"eV": 3.42, "spin": "down", "filling": 0.0, "share_on_the_near_atoms": 0.74, "largest_shares": {"C88": 0.29, "C94": 0.27}}], "included_correction_for_periodic_images_eV": 0.34, "near_atoms_angstrom": {"C119": [0.05, -0.66, 1.88], "C87": [-1.64, -0.66, -0.97], "C88": [1.68, -0.69, -0.93], "C94": [-0.01, 2.08, -0.03], "Si125": [-1.48, -0.02, 2.57], "Si63": [1.5, -0.01, -2.62], "Si117": [0.01, -2.46, 1.77], "Si85": [-1.53, -2.45, -0.9], "Si91": [-3.03, -0.02, -0.05], "Si113": [0.0, 2.49, 1.75], "Si60": [-1.56, -0.02, -2.63], "Si126": [1.52, -0.01, 2.66], "Si95": [3.06, 0.0, 0.05], "Si86": [1.52, -2.52, -0.87], "Si82": [1.54, 2.51, -0.88], "Si81": [-1.56, 2.49, -0.92], "C52": [-0.02, -0.64, -3.53]}}, "change of HSE06's formation energy in a cell of twice the area, eV": 0.04, "higher_forms_without_the_electronic_search": {"r²SCAN": [{"eV_higher": 0.57, "net_spin_moment_mu_B": 0}, {"eV_higher": 1.72, "net_spin_moment_mu_B": 0, "new_bonds_angstrom": {"Si81–Si82": 2.55, "Si82–Si113": 2.44, "C87–C94": 1.63, "C88–C94": 1.59, "C94–C119": 1.61}, "broken_bonds_angstrom": {"Si81–C94": 3.38, "Si82–C94": 3.03, "C94–Si113": 3.32}}]}}, {"charge": "−3", "formation_energy_eV": {"HSE06": 14.93, "HISS": 16.35, "r²SCAN": 13.24}, "in_HSE06": {"net_spin_moment_mu_B": 1, "atoms": [{"atom": "C88", "bonds_angstrom": {"Si63": 1.822, "Si95": 1.829, "Si86": 1.835}, "bond_angles_degrees": [114.5, 115.0, 115.8], "iao_charge": -0.84, "iao_charge_in_the_clean_stack": -1.06}, {"atom": "C119", "bonds_angstrom": {"Si126": 1.779, "Si117": 1.782, "Si125": 1.787}, "bond_angles_degrees": [112.1, 113.6, 115.0], "iao_charge": -1.17, "iao_charge_in_the_clean_stack": -1.06}, {"atom": "C87", "bonds_angstrom": {"Si60": 1.768, "Si91": 1.78, "Si85": 1.781}, "bond_angles_degrees": [112.3, 113.1, 114.5], "iao_charge": -1.18, "iao_charge_in_the_clean_stack": -1.06}, {"atom": "C94", "bonds_angstrom": {"Si82": 1.764, "Si113": 1.782, "Si81": 1.785}, "bond_angles_degrees": [111.8, 112.7, 114.6], "iao_charge": -1.18, "iao_charge_in_the_clean_stack": -1.07}], "distances_across_the_defect_angstrom": {"C88–C119": 3.27, "C87–C94": 3.3, "C88–C94": 3.32, "C119–C94": 3.32, "C119–C87": 3.33, "C88–C87": 3.34}, "largest_move_of_a_host_atom_angstrom": {"within 5 Å": 0.18, "beyond": 0.06}, "hirshfeld_spins": {"C88": 0.55}, "hyperfine_couplings_MHz": [{"atom": "C88", "isotope": "C-13", "isotropic": 137.0, "principal_values": [76.0, 76.0, 259.0]}, {"atom": "Si63", "isotope": "Si-29", "isotropic": 32.6, "principal_values": [30.9, 32.3, 34.8]}, {"atom": "Si95", "isotope": "Si-29", "isotropic": 32.0, "principal_values": [30.8, 31.4, 33.8]}, {"atom": "Si86", "isotope": "Si-29", "isotropic": 30.6, "principal_values": [29.5, 29.9, 32.4]}], "localised_orbitals": [{"eV": 2.5, "spin": "up", "filling": 1.0, "share_on_the_near_atoms": 0.75, "largest_shares": {"C119": 0.38, "C87": 0.16}}, {"eV": 2.58, "spin": "up", "filling": 1.0, "share_on_the_near_atoms": 0.74, "largest_shares": {"C94": 0.34, "C87": 0.23}}, {"eV": 2.63, "spin": "down", "filling": 1.0, "share_on_the_near_atoms": 0.75, "largest_shares": {"C119": 0.3, "C87": 0.27}}, {"eV": 2.69, "spin": "down", "filling": 1.0, "share_on_the_near_atoms": 0.75, "largest_shares": {"C94": 0.38, "C87": 0.12, "C119": 0.09}}, {"eV": 3.78, "spin": "down", "filling": 0.0, "share_on_the_near_atoms": 0.74, "largest_shares": {"C88": 0.48}}], "included_correction_for_periodic_images_eV": 0.77, "near_atoms_angstrom": {"C94": [0.0, 2.01, -0.05], "C119": [0.04, -0.69, 1.89], "C87": [-1.65, -0.69, -0.97], "C88": [1.69, -0.7, -0.94], "Si125": [-1.47, -0.03, 2.56], "Si113": [0.0, 2.48, 1.67], "Si63": [1.5, 0.01, -2.61], "Si91": [-3.02, -0.03, -0.05], "Si81": [-1.5, 2.48, -0.89], "Si82": [1.49, 2.51, -0.86], "Si60": [-1.56, -0.02, -2.61], "Si117": [0.01, -2.47, 1.78], "Si85": [-1.54, -2.46, -0.89], "Si126": [1.51, -0.02, 2.64], "Si95": [3.06, 0.01, 0.04], "Si86": [1.51, -2.52, -0.86], "C52": [-0.01, -0.64, -3.52]}}, "change of HSE06's formation energy in a cell of twice the area, eV": 0.04}, {"charge": "−4", "formation_energy_eV": {"HSE06": 18.31, "HISS": 20.21, "r²SCAN": 16.23}, "in_HSE06": {"net_spin_moment_mu_B": 0, "atoms": [{"atom": "C88", "bonds_angstrom": {"Si63": 1.764, "Si95": 1.773, "Si86": 1.777}, "bond_angles_degrees": [113.1, 113.6, 114.3], "iao_charge": -1.18, "iao_charge_in_the_clean_stack": -1.06}, {"atom": "C119", "bonds_angstrom": {"Si125": 1.768, "Si126": 1.771, "Si117": 1.776}, "bond_angles_degrees": [113.5, 114.8, 115.1], "iao_charge": -1.18, "iao_charge_in_the_clean_stack": -1.06}, {"atom": "C87", "bonds_angstrom": {"Si60": 1.763, "Si91": 1.768, "Si85": 1.777}, "bond_angles_degrees": [113.2, 114.1, 114.1], "iao_charge": -1.19, "iao_charge_in_the_clean_stack": -1.06}, {"atom": "C94", "bonds_angstrom": {"Si82": 1.766, "Si113": 1.767, "Si81": 1.771}, "bond_angles_degrees": [112.3, 113.6, 115.0], "iao_charge": -1.19, "iao_charge_in_the_clean_stack": -1.07}], "distances_across_the_defect_angstrom": {"C88–C119": 3.29, "C88–C94": 3.31, "C87–C94": 3.32, "C88–C87": 3.32, "C119–C87": 3.35, "C119–C94": 3.35}, "largest_move_of_a_host_atom_angstrom": {"within 5 Å": 0.17, "beyond": 0.09}, "localised_orbitals": [{"eV": 1.58, "spin": "both", "filling": 1.0, "share_on_the_near_atoms": 0.65, "largest_shares": {"C119": 0.14, "C88": 0.13, "C87": 0.13, "C94": 0.12}}, {"eV": 2.98, "spin": "both", "filling": 1.0, "share_on_the_near_atoms": 0.75, "largest_shares": {"C87": 0.25, "C119": 0.25, "C88": 0.08}}, {"eV": 3.07, "spin": "both", "filling": 1.0, "share_on_the_near_atoms": 0.75, "largest_shares": {"C94": 0.27, "C119": 0.17, "C88": 0.11, "C87": 0.05}}, {"eV": 3.16, "spin": "both", "filling": 1.0, "share_on_the_near_atoms": 0.74, "largest_shares": {"C88": 0.25, "C94": 0.16, "C87": 0.14}}], "included_correction_for_periodic_images_eV": 1.35, "near_atoms_angstrom": {"C88": [1.65, -0.68, -0.92], "C94": [-0.01, 2.03, -0.03], "C119": [0.02, -0.69, 1.93], "C87": [-1.67, -0.69, -0.97], "Si125": [-1.49, -0.03, 2.57], "Si63": [1.52, -0.03, -2.56], "Si113": [-0.01, 2.48, 1.67], "Si95": [3.02, -0.02, 0.0], "Si82": [1.48, 2.49, -0.85], "Si60": [-1.54, -0.02, -2.6], "Si86": [1.53, -2.46, -0.87], "Si126": [1.5, -0.01, 2.63], "Si117": [0.01, -2.46, 1.77], "Si91": [-3.03, -0.03, -0.05], "Si85": [-1.53, -2.46, -0.89], "Si81": [-1.5, 2.49, -0.88], "C52": [0.0, -0.65, -3.52]}}, "change of HSE06's formation energy in a cell of twice the area, eV": 0.04}], "to_add_to_HSE06's_formation_energies_eV": {"with Si from 4H-SiC that is in equilibrium with the element C": -0.55}, "charges_tried_and_not_held": {"r²SCAN": {"+4": "a hole lay in the stack's own filled states, wholly or in part"}}, "agreement_of_the_functionals": {"formation_energies_of_one_sign": "7 of 7"}, "run_times": ["r²SCAN relaxation in our DFT code (265 atoms): 40 s on 16 vCPUs (AMD EPYC).", "search of the defect's forms with the learned potential PET-MAD, 2 runs (264 atoms): 597 to 725 s each on 16 vCPUs (AMD EPYC).", "r²SCAN single point with a search for lower states in our DFT code (265 atoms): 95 s on 16 vCPUs (AMD EPYC).", "r²SCAN rough single points on the proposed forms in our DFT code, 6 runs (264 atoms): 81 to 158 s each on 16 vCPUs (AMD EPYC 9755, Intel Xeon 6975P-C).", "r²SCAN relaxation in our DFT code, 34 runs (264 atoms): 10 to 19 s each on one H100.", "relaxations with a learned potential, and not DFT, 14 runs (264 atoms): 7 to 17 s each on one shared H100.", "r²SCAN single point with a search for lower states in our DFT code, 7 runs (264 atoms): 10 to 22 s each on one H100.", "HSE06 relaxation in our DFT code (265 atoms): 244 s on 16 vCPUs (AMD EPYC).", "HSE06 single point with a search for lower states in our DFT code (265 atoms): 29 s on one H200.", "HSE06 relaxation in our DFT code, 19 runs (264 to 530 atoms): 13 to 54 s each on one H100.", "HSE06 single point with a search for lower states in our DFT code, 19 runs (264 atoms): 28 to 151 s each on one H100.", "HISS single point with a search for lower states in our DFT code, 8 runs (264 to 265 atoms): 43 to 96 s each on one H100.", "TASK single point with a search for lower states in our DFT code, 7 runs (264 atoms): 10 to 25 s each on one H100.", "TASK single point with a search for lower states in our DFT code (265 atoms): 78 s on 16 vCPUs (AMD EPYC)."]}